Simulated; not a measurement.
{"formula": "Zn2Si2SbAs3", "space_group": "C2", "property": "refractive index and optical absorption", "method": {"name": "r²SCAN by independent particles, moved to HSE06's gap, without excitons, local fields, phonons or spin–orbit coupling", "program": "dft", "known_error": "In our tests on 54 crystals with direct gaps over 1.2 eV, it missed the refractive index measured below the gap by 3% on average, while Abbe numbers were about a quarter too high, and absorption near the edge was often only half the measured."}, "notes": ["If p, d or f levels of Sb form a band edge, spin–orbit coupling mixes them, which can shrink the spread between polarisations.", "The onsets share the error of HSE06's gap. In our tests on 150 semiconductors to which it gave 1 to 4 eV, HSE06 missed the measured gap by 0.3 eV on average, and was up to about 1 eV too narrow in ionic ones."], "caution": "Some of these results are doubtful; see the notes after them.", "structure": {"cell": {"a": 12.499, "b": 5.71, "c": 5.738, "beta": 116.67}, "sites": [["Zn", "4c", 0.1306, 0, 0.8673], ["Si", "4c", 0.1291, 0.5257, 0.3907], ["Sb", "2a", 0, 0.2703, 0], ["As", "2b", 0, 0.7552, 0.5], ["As", "4c", 0.2499, 0.2658, 0.7359]], "relaxed_in": "r²SCAN", "starting_structure": "a calculated one, made by putting other elements into a structure from the Materials Project or the Crystallography Open Database and relaxing it with the learned potential PET-OMat"}, "values": {"refractive_index_at_long_wavelengths": 3.35, "electronic_permittivity": 11.3, "refractive_index_at_589_nm": 4.06, "refractive_index_at_589_nm_by_polarisation": {"perpendicular to the ab plane": 3.94, "along b": 4.03, "along a": 4.2}, "birefringence_at_long_wavelengths": 0.088, "birefringence_at_589_nm": 0.264, "abbe_number": null, "onset_of_direct_absorption_at_1_per_μm_eV": 1.56, "onset_above_band_gap_eV": 0.17, "onset_of_direct_absorption_at_10_per_μm_eV": 2.43, "direct_absorption_at_589_nm_per_μm": 2.5, "efficiency_of_an_ideal_solar_cell_0.5_μm_thick_by_direct_absorption_percent": 25.8}, "ground_state": {"method": "r²SCAN", "program": "dft", "energy_above_hull_meV_per_atom": 32, "magnetic_order": "none"}, "notes_on_the_results": {"notes": ["Every transition is moved up by 0.36 eV, which makes the least direct gap 1.38 eV, as in HSE06. That is also its band gap.", "The transition across r²SCAN's least direct gap, at Γ, is allowed: its Kane energy 2|p|²/m is 2.2 eV, as a mean over polarisations. Another strong transition lies only 0.12 eV higher, and isn't counted.", "Some polarisation reaches 1 per μm at 1.46 eV, and at 1.66 eV all of them do, a spread of 0.20 eV.", "Up to 8 eV, the mean ε₂, smoothed, has a peak of 19 at 4.2 eV.", "Light of 589 nm lies above the direct gap, so the index there is the real part of a complex one, which we haven't tested and which can change fast with the wavelength. The mean index rises by 0.9124 from 656 to 486 nm, for an Abbe number of 3.4, which doesn't count, since the crystal absorbs at or near those wavelengths.", "Sunlight (AM1.5G) offers 33.5 mA/cm² above the band gap of 1.38 eV, of which a film 500 nm thick on a mirror, with no reflection at its front, absorbs 25.9. With only the radiative loss of a perfect absorber with that gap, a film's efficiency would be 25.8%.", "Spin–orbit coupling, which is left out, narrows the least direct gap by 0.10 eV, and may move the onsets by as much.", "The remaining notes are on the crystal's structure and ground state.", "Without spin–orbit coupling, a narrow gap in r²SCAN of a compound of Sb, Te, Hg or Tl can be too wide as well as too narrow."]}, "run_times": {"this_property": ["HSE06 single point with band energies (8 atoms, 75 k-points, bands at 2 k-points): 3.7 min on 16 vCPUs (Intel Xeon).", "r²SCAN single point with independent-particle optics, 2 runs (8 atoms, 96 k-points): 14 s (1 k-point for the optics, 13 empty bands) and 4.6 min (35 empty bands) on 4 vCPUs (AMD EPYC).", "Together these used 79 vCPU-minutes."]}}